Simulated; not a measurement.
{"formula": "PdCu2Zn3", "space_group": "P4/mmm", "property": "optical response and colour of a metal", "method": {"name": "r²SCAN", "program": "dft", "known_error": "In our tests on 21 metals, its reflectance near 633 nm missed the measured one by 4 percentage points in the median, but by 19 to 28 in copper, TiN and AuAl₂, and in an earlier test by 38 in VN."}, "notes": ["The spectrum is that of independent particles, without local fields or spin–orbit coupling. The free electrons' damping isn't calculated, but taken as 0.1 eV. The transitions between bands are smeared by 0.1 eV, and their lifetimes, which would smooth peaks and dips, are left out.", "A reflectance is a flat surface's at normal incidence, and the colour is that of its mirror reflection in daylight. They and ε are means over polarisations. The film is free-standing and has that mean ε, and the sunlight is AM1.5G. The sphere is far smaller than the wavelength, and a value for a range is a mean over photon energy.", "r²SCAN puts the filled d bands of Cu too high, so any transitions from them begin too low, in a true metal by some tenths of an eV.", "The lowest plasmon is taken as the first energy at which ε₁ rises through zero with an ε₂ under 2, or under 5 if that zero is sharp. The strongest peak of energy loss can lie far higher. Over 8 eV ε₁ often grazes zero, so the plasmon can be many eV wide, and another zero could have counted. Its energy hasn't been tested against measurement."], "structure": {"cell": {"a": 2.962, "c": 8.865}, "sites": [["Pd", "1a", 0, 0, 0], ["Cu", "2g", 0, 0, 0.3393], ["Zn", "1d", 0.5, 0.5, 0.5], ["Zn", "2h", 0.5, 0.5, 0.178]], "relaxed_in": "r²SCAN", "starting_structure": "a calculated one from the Alexandria database"}, "values": {"unscreened_plasma_energy_of_free_electrons_eV": 8.15, "least_unscreened_plasma_energy_over_polarisations_eV": 7.58, "polarisation_of_plasmon_and_onset": "none, as they are those of the mean ε", "lowest_plasmon_eV": 13.07, "interband_onset_eV": null, "reflectance_percent": {"450 nm": 53, "550 nm": 75, "633 nm": 86, "650 nm": 87}, "permittivity_at_633_nm": {"ε1": -17, "ε2": 5.6}, "interband_ε2": {"0.5 eV": 44, "0.75 eV": 41, "1 eV": 25, "1.25 eV": 17, "1.5 eV": 8.8, "2 eV": 4.4, "3 eV": 6.5, "5 eV": 5.9}, "plasmonic_quality_−ε1/ε2_at_633_nm": 3.0, "colour_CIELAB": {"L*": 89, "a*": 4, "b*": 19, "C*": 20}, "sunlight_absorbed_by_an_opaque_piece_percent": 20, "daylight_through_a_10_nm_film_percent": 49, "width_of_hyperbolic_range_eV": 0.0, "absorption_of_a_small_sphere_in_water_um2_per_um3": {"400 to 700 nm": 30, "700 to 1350 nm": 1.5}, "mean_interband_ε2_from_800_to_2500_nm": 26}, "ground_state": {"method": "r²SCAN", "program": "dft", "energy_above_hull_meV_per_atom": 16, "magnetic_order": "none"}, "notes_on_the_results": {"notes": ["The free electrons' plasma energy is 8.15 eV (8.4 across c and 7.6 along c). The mean ε₁ first rises through zero at 3.71 eV, but with an ε₂ of 7.9 that is too damped to count as a plasmon. The lowest zero that is sharp, or has little loss, is the plasmon at 13.07 eV.", "Up to 8 eV, the mean ε₂ of the transitions between bands has a local peak of 9.4 at 4.3 eV. It is already over 1 at 0.3 eV, the lowest energy that is looked at, so no onset is given. A clear window, in which it stays under 1 just above the plasmon, is looked for only where the plasmon lies under 5 eV.", "At 633 nm, depending on the polarisation, it reflects 85% across c and 89% along c, a contrast of 4 points.", "Between 0.5 and 5 eV, a small sphere of it in water absorbs with its most prominent peak at 2.83 eV, where its cross-section for each volume is 52 μm² per μm³ and ε is −3.6 + 3.9i for the polarisation that absorbs most. By 5 eV that cross-section has risen further, to 89. The sphere's plasmon needs ε₁ near −3.5 and a small ε₂.", "From 3.21 eV to 3.80 eV, ε₁ is negative for one polarisation and positive for another, and that is the widest of several such stretches. But to count as hyperbolic it has to be larger in size than ε₂ in both, and no such range is 0.05 eV wide. Within that stretch it comes nearest at 3.40 eV, where ε is −2.0 + 7.2i across c and 1.0 + 7.1i along c."]}, "run_times": {"this_property": ["r²SCAN single point with independent-particle optics (6 atoms, 726 k-points, 363-point k-mesh for the optics, 79 bands, k·p interpolation between the k-points): 55 s on 4 vCPUs (AMD EPYC)."]}}